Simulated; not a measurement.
{"formula": "CaWO4", "space_group": "I4_1/a", "property": "Seebeck coefficient against doping and temperature", "of": {"carriers": "holes"}, "method": {"name": "Boltzmann equation at a constant relaxation time, on r²SCAN's bands with spin–orbit coupling", "program": "The DFT code and BoltzTraP2 26.3.1", "known_error": "In our only tests with gaps over 1 eV in r²SCAN, on three oxides and TiCoSb, whose gaps reach 2.2 eV, it fell short of all 14 measured coefficients, typically by a third."}, "notes": ["BoltzTraP2 interpolated the bands from 63 k-points that symmetry leaves distinct, and misses further points near the edges by about 2 meV.", "Each mass is that of one parabolic band with as many holes and the same conductivity or Seebeck coefficient.", "The values without an axis are for grains of all orientations side by side.", "While one sign of carrier conducts, the coefficient depends on how the relaxation time changes with energy, and not on its length. The second set of values has scattering in proportion to the density of states, which in doped crystals missed measurements by more, nearly always falling short, and sometimes had the wrong sign.", "Doping only moves the Fermi level in the static crystal's bands, which is crude at 10²¹ per cm³. Phonon drag and polarons are left out, and whether the crystal can be so doped or so heated isn't calculated.", "The remaining notes are on the crystal's structure and ground state.", "In a wide-gap oxide of Ti, V, Nb, Ta, Mo or W, the gap in r²SCAN is typically 0 to 15% below the measured edge of absorption, by our tests."], "caution": "Some of these results are doubtful; see the notes after them.", "structure": {"origin_choice": 2, "cell": {"a": 5.241, "c": 11.345}, "sites": [["Ca", "4a", 0, 0.25, 0.125], ["W", "4b", 0, 0.25, 0.625], ["O", "16f", 0.1539, 0.0086, 0.7109]], "relaxed_in": "r²SCAN", "starting_structure": "a measured one from the Crystallography Open Database"}, "values": {"net_doping_per_cm3": [1e+18, 1e+19, 1e+20, 1e+21], "seebeck_coefficient_microvolt_per_K": {"300 K": [700, 502, 313, 159], "600 K": [809, 611, 413, 222], "900 K": [850, 651, 453, 256]}, "seebeck_coefficient_with_scattering_by_density_of_states_microvolt_per_K": {"300 K": [581, 383, 195, 74], "600 K": [719, 521, 326, 153], "900 K": [786, 588, 390, 201]}, "seebeck_coefficient_by_axis_microvolt_per_K": {"a": {"300 K": [703, 506, 316, 160], "600 K": [809, 610, 413, 221], "900 K": [846, 648, 449, 252]}, "c": {"300 K": [657, 460, 272, 146], "600 K": [816, 619, 423, 244], "900 K": [902, 704, 507, 316]}}, "conductivity_over_relaxation_time_1e18_per_ohm_m_s": {"300 K": [0.0083, 0.083, 0.8, 7.0], "600 K": [0.0063, 0.063, 0.62, 5.9], "900 K": [0.005, 0.05, 0.49, 4.7]}, "conductivity_over_relaxation_time_by_axis_1e18_per_ohm_m_s": {"a": {"300 K": [0.012, 0.12, 1.1, 9.9], "600 K": [0.0089, 0.088, 0.88, 8.3], "900 K": [0.007, 0.069, 0.69, 6.6]}, "c": {"300 K": [0.0017, 0.017, 0.15, 1.0], "600 K": [0.0011, 0.011, 0.1, 0.96], "900 K": [0.00097, 0.0097, 0.096, 0.94]}}, "fermi_level_below_the_valence_band_top_eV": {"300 K": [-0.14, -0.08, -0.01, 0.06], "600 K": [-0.35, -0.23, -0.11, 0.02], "900 K": [-0.59, -0.41, -0.23, -0.04]}, "conductivity_mass_in_electron_masses": {"300 K": [3.4, 3.4, 3.5, 4.0], "600 K": [4.5, 4.5, 4.5, 4.8], "900 K": [5.7, 5.7, 5.7, 6.0]}, "seebeck_mass_in_electron_masses": {"300 K": [4.9, 5.0, 5.2, 6.7], "600 K": [5.8, 5.8, 5.8, 5.8], "900 K": [5.3, 5.3, 5.3, 5.1]}, "highest_power_factor_over_relaxation_time_1e10_W_per_m_K2_s": {"300 K": 18, "600 K": 29, "900 K": 31}, "doping_at_that_power_factor_per_cm3": {"300 K": 1e+21, "600 K": 1e+21, "900 K": 1e+21}, "seebeck_coefficient_at_that_power_factor_microvolt_per_K": {"300 K": 159, "600 K": 222, "900 K": 256}, "gap_of_these_bands_eV": 4.55}, "ground_state": {"method": "r²SCAN", "program": "dft", "energy_above_hull_meV_per_atom": 0, "magnetic_order": "none"}, "notes_on_the_results": {"notes": ["The bands have a gap of 4.56 eV, against a gap of 4.60 eV without spin–orbit coupling.", "Within 0.3 eV of their top, the valence bands have maxima at Γ (one valley), at Γ (one valley, 0.06 eV lower) and at a point near k = (0, 0, 0.45) (2 valleys, 0.25 eV lower). Here k is in the reciprocal axes of the conventional cell. Valleys with a barrier of under 15 meV between them count as one.", "The highest power factor is sought among the dopings of 10¹⁷ to 10²¹ per cm³ that give the coefficient the carriers' own sign, and leave the Fermi level within 0.5 eV of the gap. At 300, 600 and 900 K it is still rising at one of those limits.", "The remaining notes are on the crystal's structure and ground state.", "An estimate puts this formula's other structure higher. It rests on a stored DFT result in the DFT code's r²SCAN+rVV10, shifted by a fit to the scale of the DFT code's r²SCAN. Only the shift depends on a structure that a learned potential relaxed."]}, "run_times": {"this_property": ["r²SCAN+SOC single point with band energies, 2 runs (12 atoms, 75 k-points): 17 s (bands at 39 k-points) and 20 s (bands at 52 k-points) on 16 vCPUs (Intel Xeon).", "BoltzTraP2, band interpolation and Boltzmann transport (12 atoms, 11 bands, 63 irreducible k-points): 6 s on 4 vCPUs (AMD EPYC).", "BoltzTraP2, band interpolation and search for valleys (12 atoms, 11 bands, 63 irreducible k-points): 2 s on 4 vCPUs (AMD EPYC).", "Together these used 10 vCPU-minutes."]}}